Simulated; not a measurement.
{"formula": "Cs2In2Bi2O", "space_group": "C2/m", "property": "spin–orbit splittings at the band edges", "method": {"name": "r²SCAN with spin–orbit coupling", "program": "dft", "known_error": "In our tests on 11 semiconductors with no atom heavier than tellurium, r²SCAN's split-off energies were typically 5% under the measured ones (in Carrier and Wei, arXiv:cond-mat/0403409), while its gaps are usually too narrow, and its spin splittings have had only one test against measurement (Sakano et al., arXiv:1205.3005)."}, "notes": ["The bands, and so the gap, were made self-consistent with spin–orbit coupling, with no atom moved.", "The crystal has an inversion, which with time reversal keeps every level twofold, so no band's spins are split.", "The remaining notes are on the crystal's structure and ground state.", "The ground state's two gaps alone don't show whether spin–orbit coupling has inverted the bands.", "Without spin–orbit coupling, the gap in r²SCAN+rVV10 of a compound of Pb, Bi or Po can be far wider than the real one, as it is in PbTe and Bi₂Te₃.", "With spin–orbit coupling a gap in r²SCAN+rVV10 is usually too narrow, unless the bands are inverted, so it needn't be nearer the real one than the gap without."], "caution": "Some of these results are doubtful; see the notes after them.", "values": {"r²SCAN_gap_without_the_coupling_eV": 0.63, "r²SCAN_gap_with_the_coupling_eV": 0.25, "valence_top_at": "Γ", "conduction_bottom_at": "Γ", "valence_spin_splitting_meV": 0, "valence_spin_splitting_coefficient_α_eV_Å": 0, "conduction_spin_splitting_meV": 0, "conduction_spin_splitting_coefficient_α_eV_Å": 0}, "structure": {"cell": {"a": 13.781, "b": 4.734, "c": 8.656, "beta": 121.93}, "sites": [["Cs", "4i", 0.4546, 0, 0.7104], ["In", "4i", 0.1697, 0, 0.0645], ["Bi", "4i", 0.1918, 0, 0.7358], ["O", "2a", 0, 0, 0]], "relaxed_in": "r²SCAN+rVV10", "starting_structure": "a calculated one from the Alexandria database"}, "ground_state": {"method": "r²SCAN+rVV10", "program": "dft", "energy_above_hull_meV_per_atom": 21, "magnetic_order": "none"}, "notes_on_the_results": {"notes": ["In so narrow a gap the coupling may have inverted the bands, which this calculation doesn't check.", "Without the coupling, neither edge is a threefold level that lies clear of the other bands, so no split-off energy is given."]}, "run_times": {"this_property": ["r²SCAN single point, 2 runs (7 atoms): 14 s (45 k-points) and 24 s (192 k-points) on 4 vCPUs (Intel Xeon).", "r²SCAN single point with band energies (7 atoms, 108 k-points, bands at 178 k-points): 11 s on 16 vCPUs (Intel Xeon).", "r²SCAN single point with band energies, 2 runs (7 atoms, 108 k-points): 22 s (bands at 22 k-points) and 33 s (bands at 10 k-points) on 4 vCPUs (Intel Xeon).", "r²SCAN+SOC single point with band energies (7 atoms, 72 k-points, with a search for the band edges over many further k-points): 10 s on 16 vCPUs (Intel Xeon).", "Together these used 12 vCPU-minutes."]}}